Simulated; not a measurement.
{"series": "CO* → C* + O* on C54-TiSi₂(111)", "what_changes": "the layer that covers the face", "about": "These values are gathered from the members' own records, and the series may have further members that aren't given here. A pair of members is compared in the methods that have both. The methods disagree on it if two put it in opposite orders, each by more than any stated margin, and it's otherwise too close to tell if one is within that margin. Signs are counted likewise. A percentage is null where the mean size is within the margin. Agreement between methods doesn't show that they're right.", "quantities": [{"quantity": "the top above the free molecule, in eV", "methods_and_checks": ["Plane-wave PAW DFT. rev-vdW-DF2 made the structures and vibrations, from starts that learned potentials proposed, and r²SCAN+rVV10, optB88-vdW and RPBE are single points on those structures. optB88-vdW is close kin to rev-vdW-DF2, so their agreement shows little. RPBE has no dispersion, so it binds large fragments too weakly, to the slab and to each other. A star marks what is adsorbed. Energies are electronic, with no zero-point energy unless they say so. PET-MAD ran with D3 dispersion. A covered cell keeps its whole layer, and no barrier to getting through that is counted. Against 15 barriers of small molecules on Ru, Rh, Ir and NiAl, derived from measurements (three are those of functionals that match molecular beams, one of them RPBE), the mean absolute error was 0.41 eV (46% of the mean size) in rev-vdW-DF2, 0.50 (55%) in r²SCAN+rVV10, 0.35 (39%) in optB88-vdW and 0.16 (18%) in RPBE. On average rev-vdW-DF2 put the 7 from the gas 0.56 eV (77%) too low, the 5 splittings on the surface 0.29 eV (31%) too low and the 3 recombinations 0.28 eV (22%) too high. In rev-vdW-DF2, 29 differences between them of over 0.2 eV (0.87 on average) were 58% off, and 86% had the right sign. So rev-vdW-DF2 missed our pass mark (0.2 eV and 25%, with differences under 50% off and 85% right in sign). RPBE met it. Trends between faces are barely tested. No measured case had a halogen, a precursor or a large ligand, or was on Mo or a silicide. That check is of clean faces. Among spectators only two values were checked, water's binding among O on Ru and CO's barrier to burning among O on Rh (with 0.44 of a layer, against the measured 0.5), and the mean absolute error was 0.18 eV (20% of the mean size) in rev-vdW-DF2, 0.33 (37%) in r²SCAN+rVV10, 0.18 (21%) in optB88-vdW and 0.27 (30%) in RPBE. These are too few for a pass."], "members": [{"member": "none", "note": "On the lowest proposed path DFT couldn't converge this step's saddle, so the barrier is only an estimate, which may be too high or too low.", "rev-vdW-DF2": -0.32, "r²SCAN+rVV10": -0.34, "optB88-vdW": -0.32, "RPBE": 0.46}, {"member": "Si*, 18 in the cell, or 13.2 a nm²", "note": "Its own record lists doubts.", "rev-vdW-DF2": -0.43, "r²SCAN+rVV10": -0.77, "optB88-vdW": -0.53, "RPBE": 0.32}], "agreement": {"margin": 0.05, "all methods but RPBE": {"on_each_member's_sign": {"agree": 2, "disagree": 0}, "on_each_pair's_order": {"agree": 1, "disagree": 0}}, "all methods": {"on_each_member's_sign": {"agree": 0, "disagree": 2}, "on_each_pair's_order": {"agree": 1, "disagree": 0}}, "r²SCAN+rVV10 against rev-vdW-DF2": {"on_each_member's_sign": {"agree": 2, "disagree": 0}, "on_each_pair's_order": {"agree": 1, "disagree": 0}, "mean_difference": -0.18, "mean_absolute_difference_as_percent_of_the_mean_size": 48.0, "mean_absolute_difference_in_changes_between_members_as_percent_of_their_mean_size": 290.9}, "optB88-vdW against rev-vdW-DF2": {"on_each_member's_sign": {"agree": 2, "disagree": 0}, "on_each_pair's_order": {"agree": 1, "disagree": 0}, "mean_difference": -0.05, "mean_absolute_difference_as_percent_of_the_mean_size": 13.3, "mean_absolute_difference_in_changes_between_members_as_percent_of_their_mean_size": 90.9}, "RPBE against rev-vdW-DF2": {"on_each_member's_sign": {"agree": 0, "disagree": 2}, "on_each_pair's_order": {"agree": 1, "disagree": 0}, "mean_difference": 0.765, "mean_absolute_difference_as_percent_of_the_mean_size": 204.0, "mean_absolute_difference_in_changes_between_members_as_percent_of_their_mean_size": 27.3}}}]}